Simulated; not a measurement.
{"formula": "MnMoN2", "space_group": "P6_3/mmc", "property": "band gap and magnetic moments under pressure", "method": {"name": "r²SCAN, from cells of slightly less and more volume with the shape and atoms relaxed, at 0 K", "program": "dft", "known_error": "In our tests of r²SCAN on nine mostly stiff crystals without moments, the gap's dE/d ln V was on average 1.0 eV from the measured one and its dE/dP 7 meV per GPa, though a soft crystal's error per GPa can be many times that, and those tests say nothing of a magnet's slopes."}, "notes": ["The remaining notes are on the crystal's structure and ground state.", "r²SCAN can choose the wrong magnetic order, or give one to a crystal that really has none."], "caution": "Some of these results are doubtful; see the notes after them.", "values": {"gap_slope_with_pressure_meV_per_GPa": 4.1, "gap_slope_with_log_volume_eV": -1.07, "least_direct_gap_slope_with_log_volume_eV": null, "log_moment_slope_with_log_volume": 0.32, "hydrostatic_bulk_modulus_GPa": 259}, "structure": {"cell": {"a": 2.926, "c": 10.763}, "sites": [["Mn", "2a", 0, 0, 0], ["Mo", "2c", "1/3", "2/3", 0.25], ["N", "4f", "1/3", "2/3", 0.6303]], "relaxed_in": "r²SCAN", "starting_structure": "a calculated one from the Materials Cloud three-dimensional crystals database, as copied in the data set Massive Atomic Diversity"}, "ground_state": {"method": "r²SCAN", "program": "dft", "energy_above_hull_meV_per_atom": 0, "band_gap_eV": 0.76, "magnetic_order": "antiferromagnetic"}, "notes_on_the_results": {"notes": ["With 2% less and more volume (steps of 0.02 in ln V), and the shape and atoms relaxed, in the same magnetic order, the pressure changes by +5.40 and −4.97 GPa, which is a bulk modulus of 259 GPa. Each 1% of volume changes a by 0.30% and c by 0.40%.", "The r²SCAN gap changes by +19 meV when squeezed and by −23 meV when stretched, so dE/d ln V is −1.07 eV and dE/dP is 4.1 meV per GPa.", "The least direct gap changes by −97 meV when squeezed and by −17 meV when stretched. Those make no single slope. The squeezed side alone gives a dE/d ln V of 4.85 eV and the stretched side −0.86, and neither counts as a result.", "The integral of the spin density's size, which is 1.14 μB per atom, changes by −0.67% when squeezed and by +0.62% when stretched, so d ln m/d ln V is 0.32.", "The remaining notes are on the crystal's structure and ground state.", "A non-collinear magnetic order, of which none was calculated, is likely to be lower.", "In its magnetic order, a distortion shifts atoms by up to 0.06 Å, which is averaged out in the structure that is given.", "Without a U, the gap in r²SCAN of a compound with moments on an open d shell can be several times too narrow."]}, "run_times": {"this_property": ["r²SCAN relaxation in a fixed cell, 6 runs (32 atoms, 120 k-points, spin-polarised): from 20 s (1 step) to 46 s (5 steps) on 16 vCPUs (AMD EPYC), summing to 3.0 min.", "r²SCAN single point with band energies, 3 runs (32 atoms, 120 k-points, spin-polarised): from 21 s (bands at 23 k-points) to 32 s (bands at 51 k-points) on 16 vCPUs (AMD EPYC), summing to 84 s.", "Together these used 70 vCPU-minutes."]}}